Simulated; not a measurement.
{"formula": "Ti2TlC", "space_group": "P6_3/mmc", "property": "Seebeck coefficient against doping and temperature", "of": {"carriers": "holes"}, "method": {"name": "Boltzmann equation at a constant relaxation time, on HSE06's bands with spin–orbit coupling, as our own script fitted them to its levels and r²SCAN's", "program": "The DFT code and BoltzTraP2 26.3.1", "known_error": "In our tests on five undoped semimetals at 300 K, it had the wrong sign in two, and missed the measured coefficients by 8 to 79 μV/K, while it gave another, Fe₂VAl, a false gap of about 1 eV. In later tests with the DFT code on ScAs and WSi₂, whose bands overlap by over 1 eV, it had the right signs, and missed their small coefficients by up to 7 μV/K. Our only test on a doped crystal whose bands overlap by over 0.1 eV in r²SCAN was Cu₃SbSe₄, which is really a semiconductor, and there it missed measured coefficients by up to 370 μV/K. Our checks add no k-points between the lines that a note describes, so a value can occasionally be off by several times what they show, above all where many bands cross near an edge, as in a supercell."}, "notes": ["Each mass is that of one parabolic band with as many holes and the same conductivity or Seebeck coefficient. Those are of the holes alone, and count the undoped crystal's own among them.", "The values without an axis are for grains of all orientations side by side.", "While one sign of carrier conducts, the coefficient depends on how the relaxation time changes with energy, and not on its length. The second set of values has scattering in proportion to the density of states, which in doped crystals missed measurements by more, nearly always falling short, and sometimes had the wrong sign. Among undoped semimetals it had the measured sign in CoSi, NbP, NbAs, TaAs and ScAs, but on r²SCAN's bands not in Fe₂VAl.", "Doping only moves the Fermi level in the static crystal's bands, which is crude at 10²¹ per cm³. Phonon drag and polarons are left out, and whether the crystal can be so doped or so heated isn't calculated."], "caution": "Some of these results are doubtful; see the notes after them.", "structure": {"cell": {"a": 3.161, "c": 14.119}, "sites": [["Ti", "4f", "1/3", "2/3", 0.5777], ["Tl", "2c", "1/3", "2/3", 0.25], ["C", "2a", 0, 0, 0]], "relaxed_in": "r²SCAN", "starting_structure": "a calculated one from the Materials Project"}, "values": {"net_doping_per_cm3": [1e+18, 1e+19, 1e+20, 1e+21], "seebeck_coefficient_microvolt_per_K": {"300 K": [9, 9, 9, 9], "600 K": [17, 17, 17, 17], "900 K": [24, 24, 24, 23]}, "seebeck_coefficient_with_scattering_by_density_of_states_microvolt_per_K": {"300 K": [4, 4, 4, -1], "600 K": [6, 5, 5, -2], "900 K": [7, 7, 7, 1]}, "seebeck_coefficient_by_axis_microvolt_per_K": {"a": {"300 K": [9, 9, 9, 9], "600 K": [18, 18, 18, 18], "900 K": [26, 26, 26, 26]}, "c": {"300 K": [0, 0, 0, -2], "600 K": [-1, -1, -1, -1], "900 K": [-7, -7, -7, -7]}}, "conductivity_over_relaxation_time_1e18_per_ohm_m_s": {"300 K": [310, 310, 320, 340], "600 K": [310, 310, 320, 340], "900 K": [310, 310, 320, 340]}, "conductivity_over_relaxation_time_by_axis_1e18_per_ohm_m_s": {"a": {"300 K": [440, 440, 440, 470], "600 K": [440, 440, 440, 470], "900 K": [440, 440, 440, 470]}, "c": {"300 K": [69, 69, 69, 68], "600 K": [68, 68, 68, 68], "900 K": [69, 69, 69, 68]}}, "undoped_seebeck_coefficient_microvolt_per_K": {"300 K": 9, "600 K": 17, "900 K": 24}, "undoped_seebeck_coefficient_with_scattering_by_density_of_states_microvolt_per_K": {"300 K": 4, "600 K": 6, "900 K": 7}, "undoped_seebeck_coefficient_by_axis_microvolt_per_K": {"a": {"300 K": 9, "600 K": 18, "900 K": 26}, "c": {"300 K": 0, "600 K": -1, "900 K": -7}}, "undoped_conductivity_over_relaxation_time_1e18_per_ohm_m_s": {"300 K": 310, "600 K": 310, "900 K": 310}, "undoped_conductivity_over_relaxation_time_by_axis_1e18_per_ohm_m_s": {"a": {"300 K": 440, "600 K": 440, "900 K": 440}, "c": {"300 K": 69, "600 K": 68, "900 K": 69}}, "undoped_carriers_of_each_sign_per_cm3": {"300 K": 9.2e+21, "600 K": 9.2e+21, "900 K": 9.2e+21}, "fermi_level_below_the_valence_band_top_eV": {"300 K": [0.98, 0.98, 0.99, 1.04], "600 K": [0.98, 0.98, 0.98, 1.04], "900 K": [0.97, 0.97, 0.98, 1.03]}, "conductivity_mass_in_electron_masses": {"300 K": [1.5, 1.5, 1.5, 1.4], "600 K": [1.5, 1.5, 1.5, 1.4], "900 K": [1.5, 1.5, 1.5, 1.4]}, "seebeck_mass_in_electron_masses": {"300 K": [1.9, 1.9, 1.9, 1.8], "600 K": [1.7, 1.7, 1.7, 1.7], "900 K": [1.6, 1.6, 1.6, 1.5]}, "highest_power_factor_over_relaxation_time_1e10_W_per_m_K2_s": {"300 K": 2.5, "600 K": 9.8, "900 K": 18}, "doping_at_that_power_factor_per_cm3": {"300 K": 1e+21, "600 K": 1e+21, "900 K": 1e+21}, "seebeck_coefficient_at_that_power_factor_microvolt_per_K": {"300 K": 9, "600 K": 17, "900 K": 23}, "overlap_of_these_bands_eV": 2.25}, "ground_state": {"method": "r²SCAN", "program": "dft", "energy_above_hull_meV_per_atom": 0, "magnetic_order": "none"}, "notes_on_the_results": {"notes": ["The bands are r²SCAN's, corrected by a fit to HSE06's own levels at 56 k-points. Near the edges the fit misses a point that is left out of it by about 3 meV, on average.", "The bands have an overlap of 2.25 eV. A narrow gap or an overlap can change much with the method, and these results with it.", "The sums count the calculated bands' states within 1.2 eV of the band edges, with BoltzTraP2's limit on the Fermi function's argument (fd._FD_XMAX) set to 60. For the second set, our script finds the mean squared velocity at each energy in bins of 0.005 meV, on up to eight randomly shifted k-meshes.", "BoltzTraP2 interpolated the bands from 2,142 k-points that symmetry leaves distinct, and misses further points in and around the overlap by about 6 meV. The crystal's lattice planes lie up to 14.1 Å apart, so each k-point near a band edge was put on a line of 12 across the zone, at right angles to those planes. As a check, the sums were repeated with lines of half as many, and with a Fourier series that is smoother from one line to the next, and on a coarser mesh of the interpolated bands, each time with other random shifts. That changes the given tables of Seebeck coefficients and conductivities by 3% or less, with a coefficient's size taken as at least 86 μV/K and at most 500.", "If the real crystal has a gap, even HSE06 may leave it too narrow or closed, since the structure was relaxed without one, which can move the bonds that set it.", "The undoped crystal's own electrons and holes change the coefficient by 10 μV/K or more up to 10²¹ per cm³ at 300 K, up to 10²¹ at 600 K and up to 10²¹ at 900 K, and the second set's often at heavier doping and lower temperature too. Those values hang on the overlap, and on giving electrons and holes the same relaxation time.", "The undoped values hang on the overlap, and the coefficient above all on the assumption that electrons and holes have the same relaxation time.", "The highest power factor is sought among the dopings of 10¹⁷ to 10²¹ per cm³ that give the coefficient the carriers' own sign, and leave the Fermi level within 0.5 eV of the overlap. At 300, 600 and 900 K it is still rising at one of those limits. At 300, 600 and 900 K its coefficient is under 100 μV/K in size, so the carriers' own conduction of heat would leave a poor thermoelectric."]}, "run_times": {"this_property": ["r²SCAN+SOC single point with band energies, 10 runs (8 atoms, 507 k-points): from 8 s (bands at 38 k-points) to 22 s (bands at 125 k-points) on 16 vCPUs (AMD EPYC), summing to 2.6 min.", "Gaussian-process model of a hybrid's correction to the bands, 4 runs: 2 s each on 4 vCPUs, summing to 8 s.", "HSE06+SOC single point with band energies, 3 runs (8 atoms, 72 k-points, light settings): from 57 s (bands at 12 k-points) to 71 s (bands at 18 k-points) on 16 vCPUs (AMD EPYC), summing to 3.2 min.", "r²SCAN+SOC single point with band energies, 10 runs (8 atoms, 507 k-points): from 12 s to 47 s (both of those: bands at 140 k-points) on 16 vCPUs (Intel Xeon), summing to 3.5 min.", "BoltzTraP2, band interpolation and Boltzmann transport, 4 runs (8 atoms, 12 bands): from 2.4 min to 4.5 min (both of those: 2,142 irreducible k-points) on 4 vCPUs (AMD EPYC), summing to 13 min.", "Together these used 3.4 vCPU-hours."]}}